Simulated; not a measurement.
{"material": "amorphous SiO₂/largely crystalline HfO₂ with an oxide layer of 75% Ce and 25% Dy", "family": "dipole layers between amorphous silica and largely crystalline hafnia", "design": {"dopant": "Ce", "codopant": "Dy", "share": 25}, "added_cations_1e14_per_cm2": {"Ce": 5.44, "Dy": 1.81}, "method": "Learned potentials made this structure. NEP89 quenched the two films, and PET-MAD relaxed them, and then, with every mass set to 25 u, melted the middle of the stack at 5000 K, held it at 3200 K for 4.5 ps, cooled it to 1400 K in 9 ps and then to 100 K, and relaxed it. r²SCAN in our DFT code at 500 eV (PAW, Γ point, dipole correction) then relaxed it for up to 12 steps, towards 0.12 eV/Å. Atoms tagged 0 stayed where the potentials put them, and those tagged 2 moved as one body. The undoped stacks' and crystalline oxides' values were calculated beforehand in our DFT code, with the same PAW files. A threshold shift is the vacuum step of a blank, which is the same stack with a layer of HfO₂, less this stack's. The learned potential is poor for open 4f shells, so it melted Y in place of Dy, and only the DFT relaxation tells the two apart. There Dy is trivalent, with its 4f electrons held in the core, so their levels are left out of the gap.", "check_against_measurements": "This method missed its check: for six elements, differences between mean shifts were 0.32 V off, where 0.25 was allowed and predicting no change gives 0.44. That supports a large change's direction, and not its size. The other quantities are unchecked. No measured shift was compared for Ce. Measured with Dy alone, in other stacks: about −0.25 V from a 1 nm cap, of which an unknown share reached the interface (Van Elshocht et al., Journal of Vacuum Science and Technology B 27, 209, 2009).", "limits": "There is no silicon channel, gate metal or fixed charge, and the layer was put at the interface by hand. The potentials have no explicit long-range electrostatics. PET-MAD's energies favour large dipoles more than r²SCAN's do, so it probably exaggerates differences between layers. The slab's free faces can set its gap. The melt's height is fixed by an assumed volume for each oxide, which the added thickness mostly repeats.", "note": "This is one small glass. Its step scatters from glass to glass by 0.6 to 1.2 V, depending on the layer, so only the mean of many is a prediction. A state's shares are as our DFT code divides it among the atoms, and another division would give other shares.", "caution": "Some of these results are doubtful; see the notes after them.", "zero_of_the_shifts": "The blank only adds HfO₂ to HfO₂, which should shift nothing, yet its vacuum step lies 0.26 ± 0.05 V from that of the stack with no layer, for an unknown cause. So the zero of these shifts is unsure by about that much, and those from the blank were mostly more negative than the measured ones.", "threshold_shift_of_all_cells_V": {"mean": -0.391, "standard_error": 0.057, "cells": 126, "mean_from_the_stack_with_no_layer": -0.13}, "r2SCAN": {"vacuum_step_hafnia_less_silica_eV": -1.584, "slab_gap_eV": 1.363, "highest_filled_state_shares": {"Si": 0.0, "O": 0.92, "Hf": 0.05, "Ce": 0.03, "Dy": 0.0}, "lowest_empty_state_shares": {"Si": 0.0, "O": 0.04, "Hf": 0.0, "Ce": 0.96, "Dy": 0.0}, "threshold_shift_V": 0.165, "largest_force_left_eV_per_angstrom": 0.116, "dopants": {"Ce": {"effective_coordination_number": 5.49, "oxygen_bond_angstrom": 2.271, "share_of_its_oxygens_on_Si": 0.41, "share_of_its_oxygens_on_Hf": 0.56}, "Dy": {"effective_coordination_number": 5.29, "oxygen_bond_angstrom": 2.25, "share_of_its_oxygens_on_Si": 0.7, "share_of_its_oxygens_on_Hf": 0.3}}, "Si_O_Si_bridges": 39, "oxygens_on_one_Si": 19, "O_O_bonds": 0}, "structure_from_the_learned_potentials": {"cell_angstrom": [10.5, 10.5, 29.0], "elements": "Si O O Si Si Si Si O O Si Si O Si O O O O O O Si O O Si O O O O Si O Si O Si O O O O O O Si O O O Si O Si O Si Si O Si O Si Si O O Si O O O O O O O Si O Si O O O O O O O O O Hf Hf Hf O O O Hf O Hf O Hf O Hf Hf Hf O O O Hf O O Hf Hf O O Hf Hf O O O Hf O O Hf O O Hf O O O O O Hf Hf O O Hf O O Hf O O Hf Hf O O O O O O O O O O O Hf O O O O O O Ce Ce O Ce Ce O O O O O Dy Dy Ce O O Ce O O O O", "tags": "00011000001101010111011001100101111101110100111110001101111001001010101012121222221222212211211211212121112211121121212211221222211121121121112211111111111111111111111", "positions_angstrom": [[0.76, 0.581, 5.892], [4.452, 4.374, 8.058], [8.65, 3.185, 6.781], [3.552, 3.501, 12.181], [9.486, 4.333, 10.625], [4.683, 7.5, 6.591], [5.706, 1.906, 5.984], [0.191, 9.733, 6.598], [2.17, 0.05, 5.239], [8.631, 1.666, 6.192], [6.509, 7.168, 10.618], [4.984, 6.923, 10.146], [9.533, 9.768, 7.741], [10.337, 2.946, 18.101], [4.379, 6.017, 5.978], [2.026, 8.073, 12.991], [1.183, 1.844, 6.817], [0.875, 1.328, 10.149], [0.466, 3.994, 11.276], [8.297, 0.009, 15.621], [5.341, 3.475, 5.72], [5.858, 10.407, 9.395], [9.453, 6.397, 12.83], [3.704, 10.429, 7.494], [3.813, 7.754, 7.947], [2.205, 10.211, 11.583], [9.083, 5.783, 11.348], [9.352, 4.511, 7.385], [2.787, 3.875, 6.081], [0.763, 4.218, 12.879], [4.206, 8.718, 5.601], [0.738, 1.533, 18.617], [10.275, 9.762, 9.188], [3.998, 1.981, 15.791], [7.556, 3.272, 14.326], [6.727, 0.407, 12.032], [7.197, 1.58, 5.441], [7.046, 8.726, 10.851], [3.229, 4.352, 9.171], [6.559, 6.669, 12.171], [8.646, 0.603, 7.434], [3.764, 4.039, 10.65], [1.56, 3.396, 7.028], [2.054, 3.38, 8.574], [3.57, 7.171, 9.429], [2.382, 4.168, 13.126], [2.923, 8.79, 11.859], [2.397, 1.09, 10.743], [2.759, 8.15, 10.385], [7.62, 7.162, 7.74], [9.89, 1.242, 5.199], [4.726, 0.668, 8.524], [7.011, 10.348, 10.538], [2.911, 2.04, 11.936], [8.622, 8.436, 7.737], [10.036, 0.37, 10.356], [7.315, 6.719, 9.276], [3.606, 1.151, 9.634], [8.452, 3.243, 11.155], [9.582, 4.357, 8.981], [0.354, 4.46, 6.749], [9.926, 0.223, 11.961], [4.675, 0.869, 5.264], [4.265, 4.461, 6.433], [10.463, 10.481, 18.49], [3.661, 10.243, 5.869], [2.656, 5.858, 9.239], [8.454, 5.859, 7.156], [4.452, 8.903, 12.37], [5.608, 1.663, 7.601], [8.587, 5.898, 14.148], [6.298, 7.531, 6.853], [4.592, 5.169, 20.053], [6.54, 1.647, 23.799], [7.58, 3.513, 17.908], [5.102, 1.646, 22.273], [3.603, 3.264, 19.664], [10.358, 5.141, 22.269], [6.214, 10.395, 21.986], [8.985, 5.14, 23.737], [3.689, 6.901, 21.794], [10.352, 1.645, 22.27], [6.628, 9.868, 17.542], [5.1, 8.647, 22.279], [3.687, 10.399, 21.791], [7.688, 10.394, 23.371], [8.947, 3.386, 21.786], [3.683, 7.084, 19.655], [7.69, 6.893, 23.372], [7.691, 3.39, 23.369], [1.896, 6.628, 18.816], [2.327, 3.971, 18.369], [3.729, 8.651, 23.751], [0.694, 5.128, 17.992], [4.904, 3.404, 18.131], [8.94, 6.896, 21.787], [3.613, 10.411, 19.731], [8.792, 10.288, 19.737], [1.288, 8.646, 23.798], [10.115, 5.047, 19.88], [2.438, 6.896, 23.376], [8.788, 3.348, 19.562], [6.223, 3.394, 21.978], [10.173, 1.716, 20.148], [7.663, 1.465, 19.563], [2.918, 0.224, 16.224], [0.974, 3.393, 21.978], [6.546, 5.142, 23.799], [8.958, 6.972, 15.97], [4.904, 3.708, 13.024], [0.438, 5.797, 13.157], [2.439, 3.393, 23.372], [6.846, 7.472, 15.165], [4.82, 8.717, 20.161], [0.967, 6.895, 21.985], [4.205, 0.194, 17.879], [0.965, 10.396, 21.985], [8.619, 6.952, 19.569], [2.435, 10.397, 23.375], [8.981, 8.646, 23.742], [2.096, 8.951, 16.976], [5.846, 8.224, 16.772], [3.73, 1.646, 23.748], [3.696, 3.392, 21.79], [6.226, 5.09, 18.186], [6.215, 6.896, 21.988], [1.294, 5.143, 23.798], [10.352, 8.646, 22.271], [5.107, 5.143, 22.275], [5.855, 4.762, 16.156], [9.335, 0.73, 14.557], [10.132, 8.544, 20.188], [8.937, 10.396, 21.784], [4.841, 6.863, 17.986], [4.816, 1.613, 20.138], [6.541, 8.645, 23.801], [7.676, 8.665, 19.69], [2.35, 8.861, 19.802], [1.288, 1.649, 23.8], [4.024, 5.934, 14.775], [0.905, 8.518, 18.471], [9.32, 8.016, 12.855], [3.734, 5.144, 23.743], [8.981, 1.64, 23.744], [10.381, 3.236, 13.809], [9.99, 7.116, 17.979], [4.373, 8.881, 15.596], [6.307, 8.853, 13.328], [2.49, 7.279, 15.136], [8.387, 0.598, 10.069], [6.329, 5.034, 14.064], [0.229, 9.489, 13.706], [7.516, 5.197, 19.808], [1.857, 10.32, 14.572], [9.69, 5.086, 16.559], [7.475, 6.735, 17.619], [1.906, 5.377, 16.266], [9.234, 3.084, 15.771], [8.347, 1.871, 12.748], [6.211, 1.428, 17.817], [1.551, 1.349, 17.143], [6.909, 10.287, 14.78], [3.567, 3.969, 16.055], [8.158, 1.245, 16.672], [2.178, 1.533, 19.577], [0.329, 7.584, 15.237], [8.925, 9.089, 16.054]]}, "structure_after_r2SCAN": {"cell_angstrom": [10.5, 10.5, 29.0], "elements": "Si O O Si Si Si Si O O Si Si O Si O O O O O O Si O O Si O O O O Si O Si O Si O O O O O O Si O O O Si O Si O Si Si O Si O Si Si O O Si O O O O O O O Si O Si O O O O O O O O O Hf Hf Hf O O O Hf O Hf O Hf O Hf Hf Hf O O O Hf O O Hf Hf O O Hf Hf O O O Hf O O Hf O O Hf O O O O O Hf Hf O O Hf O O Hf O O Hf Hf O O O O O O O O O O O Hf O O O O O O Ce Ce O Ce Ce O O O O O Dy Dy Ce O O Ce O O O O", "tags": "00011000001101010111011001100101111101110100111110001101111001001010101012121222221222212211211211212121112211121121212211221222211121121121112211111111111111111111111", "positions_angstrom": [[0.76, 0.581, 5.892], [4.452, 4.374, 8.058], [8.65, 3.185, 6.781], [3.598, 3.508, 12.108], [9.524, 4.4, 10.597], [4.683, 7.5, 6.591], [5.706, 1.906, 5.984], [0.191, 9.733, 6.598], [2.17, 0.05, 5.239], [8.631, 1.666, 6.192], [6.487, 7.255, 10.589], [4.944, 7.001, 10.183], [9.533, 9.768, 7.741], [10.493, 3.114, 17.701], [4.379, 6.017, 5.978], [1.994, 8.088, 12.808], [1.183, 1.844, 6.817], [0.819, 1.42, 10.052], [0.525, 4.072, 11.194], [8.494, 0.216, 15.472], [5.341, 3.475, 5.72], [5.83, 10.373, 9.378], [9.555, 6.529, 12.664], [3.704, 10.429, 7.494], [3.813, 7.754, 7.947], [2.113, 10.281, 11.476], [9.148, 5.892, 11.22], [9.352, 4.511, 7.385], [2.787, 3.875, 6.081], [0.868, 4.34, 12.772], [4.206, 8.718, 5.601], [0.846, 1.666, 18.224], [10.234, 9.785, 9.204], [4.195, 2.106, 15.487], [7.645, 3.332, 14.161], [6.635, 0.462, 11.986], [7.197, 1.58, 5.441], [7.082, 8.775, 10.834], [3.235, 4.354, 9.154], [6.565, 6.72, 12.118], [8.646, 0.603, 7.434], [3.864, 4.023, 10.594], [1.56, 3.396, 7.028], [2.054, 3.38, 8.574], [3.548, 7.189, 9.414], [2.49, 4.303, 13.02], [2.868, 8.872, 11.712], [2.337, 1.167, 10.656], [2.698, 8.246, 10.241], [7.62, 7.162, 7.74], [9.89, 1.242, 5.199], [4.726, 0.668, 8.524], [6.98, 10.375, 10.516], [2.826, 2.106, 11.878], [8.622, 8.436, 7.737], [9.997, 0.452, 10.3], [7.267, 6.737, 9.264], [3.604, 1.19, 9.616], [8.46, 3.37, 11.189], [9.582, 4.357, 8.981], [0.354, 4.46, 6.749], [9.912, 0.325, 11.897], [4.675, 0.869, 5.264], [4.265, 4.461, 6.433], [10.574, 10.626, 18.078], [3.661, 10.243, 5.869], [2.656, 5.854, 9.28], [8.454, 5.859, 7.156], [4.386, 8.997, 12.239], [5.608, 1.663, 7.601], [8.647, 6.025, 13.95], [6.298, 7.531, 6.853], [4.752, 5.321, 19.599], [6.685, 1.781, 23.35], [7.68, 3.675, 17.529], [5.247, 1.78, 21.824], [3.721, 3.386, 19.241], [10.502, 5.275, 21.82], [6.359, 10.529, 21.537], [9.13, 5.274, 23.288], [3.833, 7.035, 21.345], [10.497, 1.78, 21.821], [7.172, 10.055, 17.613], [5.244, 8.781, 21.83], [3.831, 10.533, 21.342], [7.832, 10.528, 22.922], [9.091, 3.52, 21.337], [3.771, 7.236, 19.239], [7.835, 7.028, 22.922], [7.836, 3.525, 22.92], [2.013, 6.812, 18.37], [2.435, 4.137, 18.025], [3.874, 8.785, 23.302], [0.834, 5.295, 17.62], [5.024, 3.552, 17.725], [9.085, 7.03, 21.338], [3.774, 10.519, 19.284], [8.744, 10.357, 19.227], [1.433, 8.78, 23.349], [10.268, 5.212, 19.504], [2.582, 7.03, 22.927], [8.929, 3.481, 19.175], [6.368, 3.528, 21.529], [10.344, 1.883, 19.708], [7.779, 1.687, 19.261], [3.091, 0.411, 15.89], [1.119, 3.528, 21.529], [6.691, 5.276, 23.35], [9.095, 7.157, 15.712], [4.924, 3.634, 13.006], [0.516, 5.907, 13.021], [2.584, 3.528, 22.923], [7.056, 7.783, 15.075], [4.955, 8.843, 19.693], [1.111, 7.03, 21.536], [4.58, 0.122, 17.43], [1.109, 10.531, 21.536], [8.758, 7.056, 19.243], [2.58, 10.531, 22.926], [9.126, 8.78, 23.292], [2.392, 9.112, 16.688], [6.096, 8.532, 16.722], [3.875, 1.78, 23.298], [3.84, 3.526, 21.341], [6.314, 5.263, 17.864], [6.36, 7.031, 21.539], [1.438, 5.277, 23.349], [10.496, 8.78, 21.822], [5.251, 5.277, 21.825], [5.971, 4.956, 15.841], [9.466, 0.923, 14.358], [10.233, 8.714, 19.736], [9.082, 10.53, 21.335], [4.941, 7.059, 17.573], [4.962, 1.728, 19.662], [6.686, 8.779, 23.352], [7.753, 8.685, 19.596], [2.459, 9.013, 19.424], [1.433, 1.783, 23.351], [4.205, 6.08, 14.395], [1.01, 8.707, 18.068], [9.446, 8.134, 12.714], [3.879, 5.279, 23.294], [9.125, 1.775, 23.295], [10.586, 3.342, 13.733], [10.098, 7.282, 17.633], [4.752, 9.003, 15.21], [6.151, 9.031, 13.406], [2.684, 7.458, 14.884], [8.336, 0.685, 10.066], [6.496, 5.096, 13.752], [0.309, 9.626, 13.591], [7.652, 5.289, 19.446], [2.175, 10.292, 14.284], [9.786, 5.264, 16.27], [7.556, 6.971, 17.388], [2.075, 5.519, 15.882], [9.386, 3.237, 15.534], [8.275, 1.856, 12.634], [6.393, 1.68, 17.48], [1.674, 1.483, 16.732], [7.022, 10.562, 14.785], [3.736, 4.141, 15.582], [8.454, 1.423, 16.552], [2.345, 1.634, 19.109], [0.49, 7.744, 15.072], [9.184, 9.294, 15.781]]}, "notes_on_the_results": {"known_limit": "Where our DFT code holds a lanthanide's 4f shell in the core, it uses pslibrary's PAW files with an added f projector. That projector was set by agreement with VASP, so a repeat in VASP isn't wholly independent. "}, "run_times": ["melt and quench of 2 cells with the learned potential PET-MAD, 64 runs (167 atoms): 2,269 to 6,037 s each on 4 vCPUs (AMD EPYC, Intel Xeon).", "r²SCAN relaxation in our DFT code, 127 runs (167 atoms): 453 to 4,989 s each on 16 vCPUs (AMD EPYC, Intel Xeon).", "HSE06 single point in our DFT code, 4 runs (167 atoms): 740 to 1,771 s each on 16 vCPUs (Intel Xeon).", "r²SCAN relaxation in our DFT code, with no result as it passed its time limit: 21,604 s on 16 vCPUs (Intel Xeon)."]}